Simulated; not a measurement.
{"formula": "Sr2Ge", "space_group": "P6_3/mmc", "property": "orbital make-up of the electronic states", "method": {"name": "r²SCAN, with Löwdin's projections of the states", "program": "our DFT code", "known_error": "In our tests on 61 crystals, our DFT code and VASP agreed within 0.05 eV on a centre and 1 point on a share nine times in ten, but another choice of orbitals often changes a share by 10 to 60% of itself, and typically moves a centre by 0.1 eV, or by 0.3 for an early metal's d and 0.7 for a metal's p."}, "notes": ["Our DFT code projects the states on free atoms' orbitals, made orthogonal by Löwdin's method, and our own script averages over energy, so counts and shares are approximate.", "A shell's centre is the mean energy of the middle 80% of its filled states, over all its element's atoms, and its marks are the means around their 10% and 90% points. Its count includes its share of the bonds, so a formally empty shell has one too.", "Energies are from the Fermi level, and states are counted down to −17 eV. A shell may have gaps between its marks, so its centre is a mean and needn't be a level. Weight in a distant band can pull a mark far out, and the centre too.", "Densities of states are of both spins, and are converged to about 5%, except beside narrow peaks and in dips. Those at the Fermi level are averaged over about 0.1 eV, so beside a steep edge they take in its tail.", "The rest of the states lies in shells that aren't named, such as most elements' outer s, or in no orbital, as between the atoms. Most metals' empty p shells aren't projected on, so their neighbours' counts and shares take in part of that weight.", "The empty d shell of Sr is projected on for the shares, and not for the counts.", "The d shell of Sr is wide enough to take in part of the neighbours' states, so its weight at the Fermi level can be too high."], "values": {"filled_shells": {"Ge 4s": {"electrons_per_atom": 1.7, "centre_eV": -7.79, "lower_mark_eV": -8.0, "upper_mark_eV": -7.1}, "Ge 4p": {"electrons_per_atom": 4.4, "centre_eV": -1.56, "lower_mark_eV": -2.6, "upper_mark_eV": -1.0}}, "states_at_the_fermi_level_per_eV_per_atom": 0.042, "mean_states_per_eV_per_atom_in_ranges_from_the_fermi_level": {"−1.5 to 0 eV": 0.66, "−0.3 to 0 eV": 0.022, "0 to 0.3 eV": 0.082, "0 to 1.5 eV": 0.65}, "shares_at_the_fermi_level_percent": {"Sr 4d": 74, "Ge 4p": 13, "Ge 4s": 1, "the rest": 12}, "states_at_the_fermi_level_per_eV_per_atom_of_its_element": {"Sr 4d": 0.046, "Ge 4s": 0.002, "Ge 4p": 0.017}}, "structure": {"cell": {"a": 5.414, "c": 7.599}, "sites": [["Sr", "2a", 0, 0, 0], ["Sr", "2c", "1/3", "2/3", 0.25], ["Ge", "2d", "1/3", "2/3", 0.75]], "relaxed_in": "r²SCAN", "starting_structure": "a calculated one from the Alexandria database"}, "ground_state": {"method": "r²SCAN", "program": "our DFT code", "energy_above_hull_meV_per_atom": 84, "magnetic_order": "none"}, "notes_on_the_results": {"notes": ["Within 1.5 eV of the Fermi level the density of states, per eV and atom and averaged over about 0.1 eV, is highest (1.95) at −1.20 eV. It stays above half of that from −1.63 to −0.93 eV, which reaches beyond those 1.5 eV. Within 1.5 eV of the Fermi level it is lowest (0.021) at −0.15 eV.", "The remaining notes are on the crystal's structure and ground state.", "The crystal lies 84 meV per atom above another structure of this formula, a measured one (COD 1520914) in space group Pnma."]}, "run_times": {"this_property": ["Our DFT code, r²SCAN single point with density of states, 2 runs (6 atoms, 320 k-points, 1,764-point k-mesh for the density of states): 36 to 37 s each on 4 vCPUs (Intel Xeon).", "Of these, the runs added for the analysis of the shells (methods run: r²SCAN) used 2.4 vCPU-minutes.", "Of these, the runs added for the analysis of the Fermi level (methods run: r²SCAN) used 2.5 vCPU-minutes.", "A calculation may also rest on runs that weren't added for it."]}}